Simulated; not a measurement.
{"step": "Ru(C2H5)Cp(CO)2* → Ru(CH3CH)Cp(CO)2* + H*", "covered_by": "NH*, 15 in the cell, or 8.9 a nm²", "abbreviations": {"Cp": "cyclopentadienyl, C5H5"}, "face": "Ru(10-15)", "about": "Part of a network of reactions for the thermal atomic layer deposition of Ru on itself. The slab was cut from the crystal at rev-vdW-DF2's lattice (a = 2.711, c = 4.276 Å), and is 7.2 Å thick, with its lowest 50% of atoms held. It has narrow (0001) terraces, between steps of both close-packed sorts. In rev-vdW-DF2's tests of this slab with Cl, CO and an adatom, a finer k-mesh than the energies' moved an energy of adsorption by up to 0.01 eV (0.6%), a wider cell (where the site was the same) by 0.01 eV (0.6%), and more held layers by 0.13 eV (7.0%), where the percentages are of those energies' mean size.", "method": "Plane-wave PAW DFT in our DFT code. rev-vdW-DF2 made the structures and vibrations, from starts that learned potentials proposed, and r²SCAN+rVV10, optB88-vdW and RPBE are single points on those structures. optB88-vdW is close kin to rev-vdW-DF2, so their agreement shows little. RPBE has no dispersion, so it binds large fragments too weakly, to the slab and to each other. A star marks what is adsorbed. Energies are electronic, with no zero-point energy unless they say so. PET-MAD ran with D3 dispersion. The slab is Ru100, with its lowest 50 atoms held, in a cell of 1.69 nm² by 25 Å, with a dipole correction. Its k-mesh is 2×2 shifted for structures and 2×2 shifted for energies, which are extrapolated from a Gaussian smearing of 0.2 eV. Each energy had a search for lower electronic states. rev-vdW-DF2's also tested for a magnet, and the other methods have spin only where it found one. In a bond or a structure the slab's atoms are marked (s) and the layer's (l), and z is from the slab's highest atom under the layer alone. Atoms count as bonded within 1.22 times the sum of their covalent radii plus 0.1 Å, and hollows of different stacking aren't told apart. Wavenumbers are with the slab held still, so by the reduced mass the stretch of a bond to one of its atoms is too low, by up to about half where that atom is much the lighter. The layer is held still too, so the stretch of a heavy atom's bond to one of its light atoms can be several times too low. The layer's copies are spectators, and whatever the equation names is added to them. Every structure has that same count, which stay whole on the slab but are arranged anew, and its energy is taken against the layer alone, as its own search arranged it, which needn't be the lowest way. What is added can squeeze the spectators into the rest of a small cell, which can cost more than on a wide face at this coverage. Only a metal atom that is added, bare or in a complex, may bond to spectators, and not if one of its ligands is their like. Any other bond to one counts as another species, and so as another step. Whether such a layer would form, or last at a process's temperature, isn't tested here. Each reactant and product is at its lowest found, in a cell of its own with the whole layer. But Ru(C2H5)Cp(CO)2* was sought by landing the free molecule, so a lower form may lie behind a barrier. A path may pass through such a form, and the values still count from the given one.", "the_layer_alone_in_rev-vdW-DF2": {"copies_by_their_bonds": {"N to 3 Ru": 11, "N to 2 Ru": 2, "N to 4 Ru": 2}}, "search": "The learned potential PET-MAD began 18 scans and 40 guesses with the bonds half made, tried tops in 64 further arrangements of the spectators, and refined the lowest. DFT tried 3 of its lowest paths, and a lower one may exist. Moves between sites, of the spectators too, are taken to be faster than the step.", "known_errors": ["Against 15 barriers of small molecules on Ru, Rh, Ir and NiAl, derived from measurements (three are those of functionals that match molecular beams, one of them RPBE), the mean absolute error was 0.41 eV (46% of the mean size) in rev-vdW-DF2, 0.50 (55%) in r²SCAN+rVV10, 0.35 (39%) in optB88-vdW and 0.16 (18%) in RPBE. On average rev-vdW-DF2 put the 7 from the gas 0.56 eV (77%) too low, the 5 splittings on the surface 0.29 eV (31%) too low and the 3 recombinations 0.28 eV (22%) too high. In rev-vdW-DF2, 29 differences between them of over 0.2 eV (0.87 on average) were 58% off, and 86% had the right sign. So rev-vdW-DF2 missed our pass mark (0.2 eV and 25%, with differences under 50% off and 85% right in sign). RPBE met it. Trends between faces are barely tested. No measured case had a halogen, a precursor or a large ligand, or was on Mo or a silicide.", "In all 26 whole reactions that were checked against tabulated enthalpies (of metal halides, carbonyls and RuO₄), all four methods put the way from the gaseous precursor to the film too far uphill, by a mean 1.6 to 1.9 eV a molecule (47% to 57% of the mean size). Their spread doesn't show this error, and how it's shared among the steps is unknown.", "That check is of clean faces. Among spectators only two values were checked, water's binding among O on Ru and CO's barrier to burning among O on Rh (with 0.44 of a layer, against the measured 0.5), and the mean absolute error was 0.18 eV (20% of the mean size) in rev-vdW-DF2, 0.33 (37%) in r²SCAN+rVV10, 0.18 (21%) in optB88-vdW and 0.27 (30%) in RPBE. These are too few for a pass.", "A lower arrangement may exist. A fragment that is no step's reactant has seldom had such a start.", "Of 161 random states and tops on covered faces, a search twice as long from another seed found one lower by over 0.1 eV for 29 (18%), by 1.12 eV at most, and only a higher one for 25. It found one for 1 of the 2 that had none.", "In 14 random cases with no spin in the narrower cells, VASP's r²SCAN+rVV10 gave the saddles' heights over their two ends within 0.008 eV of this program's on average (1.0% of their mean size), and 0.04 eV at worst."], "outcome": "The top is a saddle that was converged on DFT's forces, with a negative curvature along its mode. DFT relaxations from its two sides gave the structures before and after it. Those could stop at 0.05 eV/Å, so either may be a shelf and no true minimum.", "top_above_the_reactants_eV": {"covered": {"rev-vdW-DF2": 0.15, "r²SCAN+rVV10": 0.04, "optB88-vdW": 0.28, "RPBE": 0.39, "range": "0.35 eV, 163% of their mean size (0.24 eV without RPBE)"}}, "top_above_the_free_molecule_eV": {"covered": {"rev-vdW-DF2": -1.48, "r²SCAN+rVV10": -2.01, "optB88-vdW": -1.27, "RPBE": 1.72, "range": "3.73 eV, 230% of their mean size (0.74 eV without RPBE)", "signs": "differ, but only by RPBE's"}, "clean": {"rev-vdW-DF2": -2.8, "r²SCAN+rVV10": -3.3, "optB88-vdW": -2.61, "RPBE": -0.45}}, "rise_of_the_top_from_the_clean_face_eV": {"rev-vdW-DF2": 1.32, "r²SCAN+rVV10": 1.29, "optB88-vdW": 1.33, "RPBE": 2.17, "range": "0.88 eV, 58% of their mean size (0.04 eV without RPBE)", "signs": "agree"}, "entrance": "PET-MAD pressed the molecule through the layer onto the slab and lifted it off in several ways, and DFT relaxed only the highest point of the lowest one or two, with the height of its centre held and springs that keep its bonds from stretching far, which can raise it. A point whose layer then moved by over 0.8 Å is passed over, so the easiest way in may be lower. It lay 3.9 Å from the slab, and at -0.23 eV against the free molecule in rev-vdW-DF2. So no clear barrier over the gas was seen, but the potential may hide one further in.", "rates": {"about": "By transition-state theory, at kT/h over the highest in free energy of the top and the two sides, with no tunnelling, diffusion or count of equivalent paths. Where two fragments meet, a constant is per site, and is to be multiplied by both coverages. The adsorbate's atoms vibrate harmonically on a rigid slab, with imaginary modes and those under 50 cm⁻¹ raised to that, which understates the entropy of what is loosely bound. They leave out the layer's own vibrations and the entropy of its arrangements. The products apart have no energy here, so no rise to them is counted.", "°C": [200, 300, 400], "forward": {"rev-vdW-DF2_zero_point_change_to_the_top_eV": -0.18, "rev-vdW-DF2_prefactor_over_the_top_at_300_°C_per_s": "4.2e+12", "log10_rate_constant_per_s": {"rev-vdW-DF2": [12.9, 12.9, 12.9], "r²SCAN+rVV10": [13.0, 13.1, 13.1], "optB88-vdW": [11.5, 11.7, 11.9], "RPBE": [10.3, 10.8, 11.1], "range": [2.7, 2.3, 2.0], "range_without_RPBE": [1.5, 1.4, 1.2]}}, "from_the_gas": {"about": "Of an ideal gas that is trapped at every collision, and then either leaves or takes this step, on 15 sites a nm². It assumes a free way to where the path begins, which may be a ready hole in the layer, so the real chance may be orders of magnitude lower.", "collisions_per_site_and_s_at_10_Pa": [5100.0, 4600.0, 4300.0], "log10_chance_per_collision_if_the_way_in_is_free": {"rev-vdW-DF2": [0.0, 0.0, 0.0], "r²SCAN+rVV10": [0.0, 0.0, 0.0], "optB88-vdW": [0.0, 0.0, 0.0], "RPBE": [-24.3, -21.2, -19.1], "range": [24.3, 21.2, 19.1], "range_without_RPBE": [0.0, 0.0, 0.0]}}}, "in_rev-vdW-DF2": {"apart": {"Ru(C2H5)Cp(CO)2*": "Ru to 2 Ru; C to 1 Ru; C to 3 Ru; O to 1 Ru"}, "along_the_path": {"before": {"eV_against_the_top_on_the_structures_mesh": -0.09, "parting_C2–H4_Å": 1.19, "bonded": "Ru to 2 Ru; C to 1 Ru (×2); H to 1 Ru; C to 3 Ru; O to 1 Ru (×2)"}, "top": {"eV_against_the_top_on_the_structures_mesh": 0.0, "parting_C2–H4_Å": 1.48, "bonded": "Ru to 2 Ru; C to 1 Ru (×2); H to 1 Ru; C to 3 Ru; O to 1 Ru (×2)"}, "after": {"eV_against_the_top_on_the_structures_mesh": -0.44, "parting_C2–H4_Å": 2.37, "bonded": "Ru to 2 Ru; C to 1 Ru (×2); H to 4 Ru; C to 3 Ru; O to 1 Ru (×2)"}}, "at_the_top": {"bonds_to_the_slab_Å": {"Ru1–Ru(s)": [2.68, 2.71], "C2–Ru(s)": [2.19], "H4–Ru(s)": [1.75], "C19–Ru(s)": [2.13, 2.14, 2.33], "O20–Ru(s)": [2.31], "C21–Ru(s)": [1.96], "O22–Ru(s)": [2.25]}, "own_bonds_Å": {"Ru1–C2": 2.09, "C2–C5": 1.52, "Ru1–C9": 2.29, "Ru1–C11": 2.27, "C9–C11": 1.44, "Ru1–C13": 2.27, "C11–C13": 1.42, "Ru1–C15": 2.27, "C13–C15": 1.43, "Ru1–C17": 2.28, "C9–C17": 1.43, "C15–C17": 1.43, "Ru1–C19": 2.01, "C19–O20": 1.26, "Ru1–C21": 2.05, "C21–O22": 1.23}, "bader_charge_e": -1.1, "bader_charges_e": {"Ru1": 0.73, "C2": -0.29, "C5": 0.03, "C9": -0.11, "C11": -0.1, "C13": -0.1, "C15": -0.11, "C17": -0.09, "C19": 0.39, "O20": -1.12, "C21": 0.59, "O22": -1.15}, "work_function_eV": {"the_layer_alone": 3.31, "with_it": 3.3}, "wavenumbers_cm-1": "762i 33 54 74 106 124 135 161 176 187 202 227 244 278 284 290 327 354 385 432 439 458 473 502 534 564 574 576 598 761 785 805 816 816 876 881 935 976 989 996 999 1031 1043 1048 1105 1245 1251 1324 1334 1347 1406 1407 1411 1415 1419 1522 1527 2886 2938 3000 3021 3129 3137 3147 3149 3161", "to_the_nearest_spectators_Å": ["H3–H(l) 1.83", "H6–H(l) 1.95", "O20–H(l) 2.13"], "structure_Å": "Ru1 0.00 0.00 2.42; C2 -0.18 -1.97 1.73; H3 -1.25 -2.13 1.53; H4 -0.06 -2.39 0.32; C5 0.37 -3.11 2.57; H6 0.46 -4.03 1.95; H7 -0.32 -3.36 3.40; H8 1.36 -2.91 2.99; C9 0.88 -0.26 4.51; H10 1.74 -0.87 4.75; C11 -0.49 -0.69 4.52; H12 -0.84 -1.70 4.74; C13 -1.32 0.42 4.22; H14 -2.41 0.40 4.13; C15 -0.48 1.55 4.00; H16 -0.82 2.55 3.74; C17 0.88 1.13 4.19; H18 1.76 1.75 4.07; C19 1.49 0.71 1.26; O20 2.57 1.31 1.43; C21 -1.54 0.31 1.11; O22 -2.71 -0.06 1.11; Ru(s) -0.20 1.34 0.10; Ru(s) 1.11 -1.10 0.20; Ru(s) 2.34 1.15 -0.86; Ru(s) -3.39 -0.39 -1.01; H(l) -2.81 -3.05 1.78; H(l) 1.07 -5.55 0.91; H(l) 4.38 2.28 0.86"}}, "notes": ["Ru(C2H5)Cp(CO)2* is bound differently on the clean face (Ru to 4 Ru; C to 1 Ru (×4); O to 1 Ru (×2); C to 3 Ru), so the two faces' values are of unlike states.", "In RPBE the reactant lies above the free molecule at this structure, so barriers and rates from that state mean little there."], "run_times": ["a search for a fragment's layers with the learned potential PET-MAD (170 atoms): 4,888 s on 16 vCPUs (AMD EPYC).", "anneals by molecular dynamics, and relaxations with a learned potential, and not DFT (130 atoms): 36 s on one shared H100.", "relaxations with a learned potential, and not DFT (130 atoms): 1 s on one shared H100.", "rev-vdW-DF2 relaxation of a slab in our DFT code, 4 runs (130 atoms): 143 to 229 s each on 16 vCPUs (AMD EPYC).", "rev-vdW-DF2 single point on a slab in our DFT code, with a search for lower electronic states, 4 runs (130 to 152 atoms): 70 to 1,020 s each on 16 vCPUs (AMD EPYC, Intel Xeon).", "a search for a fragment's poses with the learned potential PET-MAD (122 atoms): 2,779 s on 16 vCPUs (AMD EPYC).", "a search for a step's saddles with the learned potential PET-MAD, 2 runs (122 to 152 atoms): 1,749 to 2,431 s each on 16 vCPUs (AMD EPYC).", "a search for a fragment's poses among spectators with the learned potential PET-MAD (152 atoms): 1,958 s on 16 vCPUs (AMD EPYC).", "rev-vdW-DF2 search for a saddle and its ends in our DFT code, with the learned potential PET-MAD choosing the steps (152 atoms): 2,050 s on 16 vCPUs (AMD EPYC).", "r²SCAN+rVV10 single point on a slab in our DFT code, with a search for lower electronic states, 2 runs (130 to 152 atoms): 358 to 391 s each on 16 vCPUs (AMD EPYC).", "optB88-vdW single point on a slab in our DFT code, with a search for lower electronic states, 2 runs (130 to 152 atoms): 79 to 95 s each on 16 vCPUs (AMD EPYC).", "RPBE single point on a slab in our DFT code, with a search for lower electronic states, 2 runs (130 to 152 atoms): 73 to 128 s each on 16 vCPUs (AMD EPYC, Intel Xeon).", "rev-vdW-DF2 force constants of an adsorbate by finite differences in our DFT code, 4 runs (152 atoms): 1,343 to 2,957 s each on 16 vCPUs (AMD EPYC, Intel Xeon)."]}